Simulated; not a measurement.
{"material": "amorphous SiO₂/largely crystalline HfO₂ with an oxide layer of 50% Be and 50% Y", "family": "dipole layers between amorphous silica and largely crystalline hafnia", "design": {"dopant": "Be", "codopant": "Y", "share": 50}, "added_cations_1e14_per_cm2": {"Be": 3.63, "Y": 3.63}, "method": "Learned potentials made this structure. NEP89 quenched the two films, and PET-MAD relaxed them, and then, with every mass set to 25 u, melted the middle of the stack at 5000 K, held it at 3200 K for 4.5 ps, cooled it to 1400 K in 9 ps and then to 100 K, and relaxed it. r²SCAN in our DFT code at 500 eV (PAW, Γ point, dipole correction) then relaxed it for up to 12 steps, towards 0.12 eV/Å. Atoms tagged 0 stayed where the potentials put them, and those tagged 2 moved as one body. The undoped stacks' and crystalline oxides' values were calculated beforehand in our DFT code, with the same PAW files. A threshold shift is the vacuum step of a blank, which is the same stack with a layer of HfO₂, less this stack's.", "check_against_measurements": {"summary": "This method missed its check against measured shifts twice. At first, against the stack with no layer, only three of La, Al, Y, Mg and Sc had the right sign, where four were asked. The blank was brought in after that, and Ti, Ta, Sr and three lanthanides were tried, the last with Y standing in for them in the melt. Differences between layers were then 0.32 V off (root mean square), where 0.25 was allowed and predicting no change gives 0.44. Against the blank, ten of the 11 shifts were too negative, and two of the three measured as positive weren't reproduced. The most negative shift was about twice the largest reported for it, and for the four new elements with negative measured shifts, differences were no better than predicting none. So the check supports a large change's direction, and not its size. Most measured doses are unknown, and two values are inferred from abstracts. The other elements, and the gap, thickness and energy, are unchecked.", "properties": {"threshold shift": {"bar": "missed, with differences between layers 0.32 V off, where 0.25 was allowed and predicting no change gives 0.44, and two of three measured positive shifts not reproduced", "least_change_taken_as_resolved": "0.75 V"}}}, "limits": "There is no silicon channel, gate metal or fixed charge, and the layer was put at the interface by hand. The potentials have no explicit long-range electrostatics. PET-MAD's energies favour large dipoles more than r²SCAN's do, so it probably exaggerates differences between layers. The slab's free faces can set its gap. The melt's height is fixed by an assumed volume for each oxide, which the added thickness mostly repeats.", "zero_of_the_shifts": "The blank only adds HfO₂ to HfO₂, which should shift nothing, yet its vacuum step lies 0.26 ± 0.05 V from that of the stack with no layer, for an unknown cause. So the zero of these shifts is unsure by about that much, and those from the blank were mostly more negative than the measured ones. This layer's mean shift is negative from the blank and positive from the stack with no layer, so the calculation doesn't show which way it moves a threshold.", "cells": 128, "threshold_shift_V": {"mean": -0.148, "standard_error": 0.07}, "added_thickness_angstrom": {"mean": 1.806, "standard_error": 0.024}, "slab_gap_r2SCAN_plus_HSE06_opening_eV": {"mean": 5.054, "standard_error": 0.04}, "energy_per_cation_from_crystalline_oxide_eV": {"mean": 0.121, "standard_error": 0.033}, "single_cells_shifts_V": [1.07, -2.95, -0.03, -1.33, -0.27, 1.08, 0.5, -0.68, 0.9, -0.08, -2.23, 0.49, 0.04, -0.2, 0.06, -0.17, -1.51, 0.42, 0.69, -0.17, -1.97, 0.49, 0.9, -0.76, -0.07, 0.16, -2.77, -1.21, -0.49, -0.87, 0.84, -0.23, 0.44, 0.5, 0.39, 0.63, -0.6, 0.84, -0.07, -0.74, 0.78, -0.07, -0.67, -0.18, -0.15, 0.56, 0.74, 1.46, -0.83, 0.91, -0.43, -0.57, 0.46, -0.24, -0.82, -0.85, -1.58, 0.02, -0.27, -0.07, -1.61, -1.09, 0.11, -0.22, -0.43, -0.17, 0.05, 0.42, -0.01, -0.85, -1.13, 0.56, 1.23, 0.22, 0.23, -0.4, -0.4, 0.27, -1.11, -0.7, 0.26, -0.88, 0.02, -0.26, 0.3, -0.19, -0.15, 0.46, -1.0, 0.22, 0.16, -0.03, 1.54, 0.94, 1.21, 1.01, -0.12, -0.28, 0.8, -0.04, -0.87, -1.25, -0.53, -0.83, 0.47, -0.13, -0.96, -0.26, 0.38, -0.44, -0.22, 0.27, -0.87, 0.36, -0.07, -0.07, 0.38, -0.18, -0.45, 0.84, -0.52, 0.14, 0.38, -1.58, -0.68, -0.12, 0.57, -0.86], "report": "Means over 128 cells, each ± its standard error. Learned potentials melted, quenched and relaxed them, and r²SCAN relaxed their middles further.\nThreshold shift from the blank: −0.15 ± 0.07 V. Single cells scatter by 0.79 V, with quartiles of −0.62, −0.10 and +0.39 V.\nThat is a dipole of −0.05 ± 0.03 D for each added cation, counted positive where the hafnia's side is positive.\nFrom the stack with no layer, the shift would be +0.12 ± 0.07 V. The check against measurements didn't settle which zero is better.\nFormal ionic charges on the same atoms, with no electronic screening, would give −0.37 ± 0.26 V from the blank.\nIn 4 of the cells, HSE06 at fixed atoms moves the shift by −0.02 ± 0.03 V. That isn't included.\nNo measured shift was compared for Be.\nMeasured with Y alone, in other stacks: −0.14 V for 0.1 nm of its oxide, and −0.22 V for 0.7 nm (Zheng et al., IEEE Transactions on Electron Devices, 2022).\nBe: effective coordination number 3.2, with Be–O bonds of 1.57 Å. Of its oxygens, 46% also bind Si and 53% Hf. Its depths have a standard deviation of 2.2 Å.\nY: effective coordination number 5.2, with Y–O bonds of 2.26 Å. Of its oxygens, 48% also bind Si and 60% Hf. Its depths have a standard deviation of 1.8 Å.\nAgainst the stack with no layer, Si–O–Si bridges change by −2.8 ± 0.2 a cell, and oxygens on just one Si by +5.7 ± 0.4. Against the blank, whose HfO₂ itself opens about two bridges, they change by −0.8 ± 0.2 and +1.6 ± 0.4.\nThickness added to the stack with no layer: +1.81 ± 0.02 Å. The melt was held 1.88 Å taller, by an assumed 25.9 Å³ for each added cation with its oxygen, so this thickness mostly repeats an input.\nGap of the whole slab: 5.05 ± 0.04 eV, against 5.09 in the blank. It is r²SCAN's mean of 4.02 eV, plus the 1.03 eV that HSE06 adds in 4 of the cells.\nIn r²SCAN the highest filled state lies 94% on O, with 29% in the two unmelted outer layers. In r²SCAN the lowest empty state lies 51% on Hf, 43% on O, with 71% in the two unmelted outer layers. A state's shares are as our DFT code divides it among the atoms, and another division would give other shares.\nEnergy to take in a cation from BeO (space group 186, relaxed in r²SCAN in VASP) and Y₂O₃ (space group 206, relaxed in r²SCAN in VASP): +0.12 ± 0.03 eV. It includes what the fast quench leaves in the glass.\nr²SCAN's root mean square force on the melted atoms was 0.17 eV/Å before it relaxed them. The largest force left in a cell has a median of 0.11 eV/Å, and is at most 1.29.", "run_times": ["melt and quench of 2 cells with the learned potential PET-MAD, 64 runs (162 atoms): 2,547 to 5,842 s each on 4 vCPUs (AMD EPYC, Intel Xeon).", "r²SCAN relaxation in our DFT code, 128 runs (162 atoms): 96 to 943 s each on 16 vCPUs (AMD EPYC, Intel Xeon).", "HSE06 single point in our DFT code, 4 runs (162 atoms): 410 to 901 s each on 16 vCPUs (AMD EPYC, Intel Xeon)."]}